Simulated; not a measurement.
{"formula": "MgZn7Se8", "space_group": "F-43m", "property": "point defect", "of": {"defect": "Al on Zn's site", "site": ["Zn", "24g", 0, 0.25, 0.25]}, "method": {"name": "DD-RSH-CAM supercell at one k-point, with the atoms relaxed from where r²SCAN left them after a search in PBEsol, and corrected for its size, with r²SCAN's changes of energy in a larger supercell of 128 atoms", "program": "VASP 6.6.1, with our DFT code for the band gap and the permittivities, and pydefect 0.10.1 for the correction", "known_error": "Seventeen donors' levels were 0.19 eV from measured ones on average, but the six deeper than 0.1 eV were 0.4 off and the worst 1.7; those tests had no larger supercell and no relaxation in the hybrid."}, "notes": ["VASP then relaxed the perfect cell and three of the defect's structures in DD-RSH-CAM, on the same lattice. The perfect cell's atoms moved by up to 0.01 Å, which gained 0.02 eV, and the defect's structures were given the same moves beforehand. The valence-band top is the perfect cell's highest level, moved by r²SCAN's step from its k-point to the true top, and the gap of 3.2 eV is DD-RSH-CAM's by our DFT code. DD-RSH-CAM's share of exact exchange falls from 100% at short range to 16% at long range, which is the inverse of the crystal's electronic permittivity, and is half way between at 0.4 Å.", "Only the nearest neighbours are listed, so longer bonds may be left out. An element's sites are numbered in the order in which the structure lists them.", "A shallow level's depth isn't the hybrid's own, since the model takes its mass and permittivity from the study in r²SCAN.", "The remaining notes are on the crystal's structure and ground state.", "The gap in r²SCAN is typically 20 to 30% too narrow, by our tests."], "values": {"host_band_gap_eV": 3.17, "stable_charges": [1, 0], "transition_levels": [{"charges": "+1/0", "above_valence_band_eV": 3.14, "below_conduction_band_eV": 0.02, "kind": "shallow donor"}]}, "structure": {"cell": {"a": 11.402}, "sites": [["Mg", "4a", 0, 0, 0], ["Zn", "4b", 0.5, 0.5, 0.5], ["Zn", "24g", 0, 0.25, 0.25], ["Se", "16e", 0.128, 0.128, 0.128], ["Se", "16e", 0.6251, 0.6251, 0.6251]], "relaxed_in": "r²SCAN", "starting_structure": "an ordered model of a disordered alloy, made by putting other elements into a structure from the Materials Project or the Crystallography Open Database and relaxing it with the learned potential PET-OMat"}, "ground_state": {"method": "r²SCAN", "program": "our DFT code", "energy_above_hull_meV_per_atom": 9, "magnetic_order": "none"}, "notes_on_the_results": {"notes": ["Charges from +1 to −1 were calculated, in a supercell of 64 atoms whose images lie 11.4 Å apart. There, at one mean-value k-point, away from Γ, VASP relaxed 18 defect structures with PBEsol, and then, with r²SCAN, the best at each charge that the defect held. A relaxation stops, often at its first step in the second functional, once it is predicted to gain under 4 meV more in the first or 8 meV in the second, and that gain is counted. One that runs out of steps may have up to 50 meV left. The size correction (after Kumagai and Oba) uses a static permittivity of 9.1. Each of two sites of Zn had its own search through the charges. The numbers here are for the site Zn2, on which the defect costs least in r²SCAN, to within 0.05 eV, at a charge of +1.", "With r²SCAN, VASP also relaxed the states that are stable or nearly so in a larger supercell, of 128 atoms whose images lie 16.1 Å apart, and corrected them likewise. That changed their energies by +0.04 eV at +1. DD-RSH-CAM wasn't run in that cell, and its energies at those charges are given the same changes.", "As the Fermi level rises through the gap, the defect's charge goes from +1 to 0. (+1/0) is shallow: no deeper state of its electron was found, and a hydrogen-like model with a calculated band mass of 0.14 free-electron masses binds it by roughly 0.024 eV. No negative state was found to be stable in the gap (though the crossing (+1/−1) lies only 0.37 eV inside the conduction band).", "Counting from the valence-band top, the study from r²SCAN's energies, in HSE06's gap of 2.5 eV, has (+1/0) shallow, about 0.024 eV from the conduction-band bottom by a hydrogen-like model.", "At a charge of +1, it has 4 Se at 2.39 Å, where Zn had 4 Se at 2.46 Å.", "At a charge of −1 it can rearrange, but the best such structure that was found misses being stable by 0.77 eV where it comes nearest: it has 3 Se at 2.44 Å and 1 Zn at 2.53 Å, where Zn had 4 Se at 2.46 Å (of which 1 Se is now 3.49 Å away), and lies 1.2 Å off the site, and one Zn atom has moved 0.8 Å off its site.", "In DD-RSH-CAM some of the charge is in a band at a charge of 0, so that state is left out.", "The defect's own relaxation in DD-RSH-CAM gained 0.06 eV at +1 and 0.20 eV at −1.", "The levels on the other site are only for information, and are from r²SCAN's energies in the first supercell, counted from HSE06's valence-band top. On Zn1 it costs 0.03 eV more in mid-gap, and has (+1/0) shallow, about 0.024 eV from the conduction-band bottom by a hydrogen-like model.", "These further numbers aren't settled. A state at a charge of 0 isn't counted, since some of the charge is in a band. If it is counted, then by DD-RSH-CAM's own states, at +1, 0 and −1, (+1/0) lies 0.35 eV inside the conduction band. The energy of so spread an electron depends on the cell. At its one k-point, the perfect crystal's lowest empty level lies 0.87 eV above the conduction-band bottom, and the electron gains up to 0.26 eV by exchange with itself."]}, "run_times": {"this_property": ["Our DFT code, r²SCAN DFPT permittivity and Born charges with their ground state (16 atoms, 4×4×4 k-mesh, further k-points of its own for the field's response): 29 s on 16 vCPUs (AMD EPYC).", "Our DFT code, RPA@r²SCAN dielectric matrix at one q-point with its ground state (16 atoms, 1 k-point, 1,546 empty bands, 150 eV screening cutoff): 25 s on 16 vCPUs (AMD EPYC).", "Our DFT code, DD-RSH-CAM single point (16 atoms, 3×3×3 k-mesh): 38 s on 16 vCPUs (AMD EPYC).", "Our DFT code, DD-RSH-CAM's screened stand-in single point with band energies (16 atoms, 3×3×3 k-mesh, bands at 1 k-point): 72 s on 16 vCPUs (AMD EPYC).", "Our DFT code, r²SCAN single point (16 atoms, 3×3×3 k-mesh): 11 s on 4 vCPUs (AMD EPYC).", "Our DFT code, HSE06 single point with band energies (16 atoms, 3×3×3 k-mesh, bands at 1 k-point): 47 s on 16 vCPUs (AMD EPYC).", "Our DFT code, r²SCAN single point with band energies (16 atoms, 4×4×4 k-mesh, bands at 4 k-points): 15 s on 4 vCPUs (AMD EPYC).", "Our DFT code, r²SCAN DFPT Γ-point phonons, permittivity and Born charges with their ground state (16 atoms, 4×4×4 k-mesh, further k-points of its own for the field's response): 81 s on 16 vCPUs (AMD EPYC).", "pydefect, finite-size charge corrections, 20 runs: 2 to 3 s each on 4 vCPUs (AMD EPYC), summing to 43 s.", "Its runs, timed or not, include those on the perfect crystal, and the semilocal search for the defect's structures."]}}